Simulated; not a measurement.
{"formula": "K2CdBr3Cl", "space_group": "Immm", "property": "band gap", "method": {"name": "HSE06, without phonons or spin–orbit coupling, but for the values that name the coupling", "program": "dft", "known_error": "In our tests on 31 oxides and halides of Zn, Cd, Ga, In, Ge, Sn or Sb, HSE06's gap was nearly always narrower than the measured one, by 0.55 eV on average."}, "notes": ["Coordinates of k are in the reciprocal axes of the conventional cell."], "structure": {"cell": {"a": 5.177, "b": 5.404, "c": 16.321}, "sites": [["K", "4i", 0, 0, 0.364], ["Cd", "2a", 0, 0, 0], ["Br", "2d", 0.5, 0, 0.5], ["Br", "4i", 0, 0, 0.1674], ["Cl", "2b", 0, 0.5, 0.5]], "relaxed_in": "r²SCAN+rVV10", "starting_structure": "a calculated one from the Alexandria database"}, "values": {"band_gap_eV": 3.82, "gap_type": "indirect", "valence_top_at": "zone-boundary point k = (0, 0.5, 0.5)", "conduction_bottom_at": "Γ", "least_direct_gap_eV": 4.08, "least_direct_gap_at": "Γ", "band_gap_with_spin_orbit_eV": 3.77}, "ground_state": {"method": "r²SCAN+rVV10", "program": "dft", "energy_above_hull_meV_per_atom": 48, "band_gap_eV": 3.21, "magnetic_order": "none"}, "notes_on_the_results": {"notes": ["The gap with spin–orbit coupling is HSE06's, less the 0.05 eV that the coupling takes from the gap in r²SCAN on this structure."]}, "run_times": {"this_property": ["HSE06 single point with band energies (7 atoms, 32 k-points, bands at 4 k-points): 14 s on 16 vCPUs (Intel Xeon).", "r²SCAN single point, 2 runs (7 atoms): 7 s (36 k-points) and 16 s (200 k-points) on 4 vCPUs (Intel Xeon).", "r²SCAN single point with band energies, 3 runs (7 atoms, 36 k-points): from 9 s (bands at 15 k-points) to 21 s (bands at 63 k-points) on 4 vCPUs (Intel Xeon), summing to 44 s.", "r²SCAN+SOC single point with band energies (7 atoms, 36 k-points, with a search for the band edges over many further k-points): 14 s on 16 vCPUs (Intel Xeon).", "Together these used 12 vCPU-minutes.", "Of these, the runs added for a study of the band edges with spin–orbit coupling (methods run: r²SCAN, r²SCAN+SOC) used 8.2 vCPU-minutes.", "A calculation may also rest on runs that weren't added for it."]}}